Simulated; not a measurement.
{"formula": "SrAg2Au4", "space_group": "I4/mmm", "property": "plasma frequency and Fermi velocity", "method": {"name": "r²SCAN", "program": "The DFT code and BoltzTraP2 26.3.1", "known_error": "In our tests on 28 metals, its plasma frequencies missed the measured ones by 13% in the median and were mostly too high, most of all in the magnets Fe and FeSn, at 1.7 and 2.6 times the measured."}, "notes": ["BoltzTraP2 interpolated the bands from 2376 irreducible k-points. The sums over the Fermi surface are at 300 K, without spin–orbit coupling. The plasma frequency is Drude's, unscreened. All electrons are taken to have one mean free path λ, which isn't calculated. Correlations that make electrons heavier are left out."], "structure": {"cell": {"a": 7.246, "c": 5.417}, "sites": [["Sr", "2a", 0, 0, 0], ["Ag", "4d", 0, 0.5, 0.25], ["Au", "8h", 0.3049, 0.3049, 0]], "relaxed_in": "r²SCAN", "starting_structure": "a calculated one from the Alexandria database"}, "values": {"plasma_frequency_eV": 5.34, "rms_fermi_velocity_1e5_m_per_s": 8.29, "resistivity_times_mean_free_path_1e-16_ohm_m2": 15.2, "lowest_plasma_frequency_eV": 4.93, "highest_plasma_frequency_eV": 5.53, "resistivity_times_mean_free_path_along_best_axis_1e-16_ohm_m2": 14.8, "resistivity_times_mean_free_path_along_worst_axis_1e-16_ohm_m2": 15.9}, "ground_state": {"method": "r²SCAN", "program": "dft", "energy_above_hull_meV_per_atom": 4, "magnetic_order": "none"}, "notes_on_the_results": {"notes": ["The plasma frequency is 5.53 eV in the ab plane and 4.93 along c, with a root mean square of 5.34. On their own k-mesh, these sums have 0.32 states per eV and atom at the Fermi level.", "The resistivity times λ is 14.8 × 10⁻¹⁶ Ω m² in the ab plane and 15.9 along c, with a harmonic mean of 15.2."]}, "run_times": {"this_property": ["r²SCAN single point with band energies, 2 runs (7 atoms, 320 k-points): 19 s (bands at 60 k-points) and 26 s (bands at 150 k-points) on 4 vCPUs (AMD EPYC).", "r²SCAN single point with band energies, 9 runs (7 atoms, 320 k-points): from 13 s (bands at 351 k-points) to 17 s (bands at 792 k-points) on 16 vCPUs (AMD EPYC), summing to 2.3 min.", "BoltzTraP2, band interpolation and Boltzmann transport, 5 runs (7 atoms, 4 bands): from 10 s (150 irreducible k-points) to 41 s (2,376 irreducible k-points) on 4 vCPUs (Intel Xeon), summing to 91 s.", "Together these used 45 vCPU-minutes."]}}